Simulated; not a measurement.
{"formula": "NbPtAuZn", "space_group": "P4mm", "property": "orbital make-up of the electronic states", "method": {"name": "r²SCAN, with Löwdin's projections of the states", "program": "our DFT code", "known_error": "In our tests on 61 crystals, our DFT code and VASP agreed within 0.05 eV on a centre and 1 point on a share nine times in ten, but another choice of orbitals often changes a share by 10 to 60% of itself, and typically moves a centre by 0.1 eV, or by 0.3 for an early metal's d and 0.7 for a metal's p."}, "notes": ["Our DFT code projects the states on free atoms' orbitals, made orthogonal by Löwdin's method, and our own script averages over energy, so counts and shares are approximate.", "A shell's centre is the mean energy of the middle 80% of its filled states, over all its element's atoms, and its marks are the means around their 10% and 90% points. Its count includes its share of the bonds, so a formally empty shell has one too.", "In our tests against measurement (in arXiv:1505.05245 and arXiv:2007.11150), r²SCAN put the d states of Zn and Cd 1.6 to 3.2 eV too high.", "Energies are from the Fermi level, and states are counted down to −12 eV, or −17 for Nb 4d and Zn 3d. A shell may have gaps between its marks, so its centre is a mean and needn't be a level. Weight in a distant band can pull a mark far out, and the centre too.", "Densities of states are of both spins, and are converged to about 5%, except beside narrow peaks and in dips. Those at the Fermi level are averaged over about 0.1 eV, so beside a steep edge they take in its tail.", "The rest of the states lies in shells that aren't named, such as most elements' outer s, or in no orbital, as between the atoms. Most metals' empty p shells aren't projected on, so their neighbours' counts and shares take in part of that weight.", "These states are calculated without spin–orbit coupling, which would split Au 5d and Pt 5d."], "values": {"filled_shells": {"Nb 4d": {"electrons_per_atom": 4.3, "centre_eV": -2.57, "lower_mark_eV": -5.9, "upper_mark_eV": -0.4}, "Pt 5d": {"electrons_per_atom": 9.0, "centre_eV": -4.02, "lower_mark_eV": -6.1, "upper_mark_eV": -2.0}, "Au 5d": {"electrons_per_atom": 9.6, "centre_eV": -5.31, "lower_mark_eV": -7.0, "upper_mark_eV": -3.5}, "Zn 3d": {"electrons_per_atom": 10.0, "centre_eV": -7.78, "lower_mark_eV": -8.2, "upper_mark_eV": -6.6}}, "states_at_the_fermi_level_per_eV_per_atom": 0.49, "mean_states_per_eV_per_atom_in_ranges_from_the_fermi_level": {"−1.5 to 0 eV": 0.53, "−0.3 to 0 eV": 0.5, "0 to 0.3 eV": 0.53, "0 to 1.5 eV": 0.53}, "shares_at_the_fermi_level_percent": {"Nb 4d": 58, "Pt 5d": 12, "Au 5d": 7, "the rest": 23}, "states_at_the_fermi_level_per_eV_per_atom_of_its_element": {"Nb 4d": 1.14, "Pt 5d": 0.23, "Au 5d": 0.13, "Zn 3d": 0.006}}, "structure": {"cell": {"a": 2.878, "c": 7.645}, "sites": [["Nb", "1a", 0, 0, 0], ["Pt", "1b", 0.5, 0.5, 0.254], ["Au", "1b", 0.5, 0.5, 0.7258], ["Zn", "1a", 0, 0, 0.4808]], "relaxed_in": "r²SCAN", "starting_structure": "a calculated one from the Alexandria database"}, "ground_state": {"method": "r²SCAN", "program": "our DFT code", "energy_above_hull_meV_per_atom": 31, "magnetic_order": "none"}, "notes_on_the_results": {"notes": ["Within 1.5 eV of the Fermi level the density of states, per eV and atom and averaged over about 0.1 eV, is highest (0.81) at −1.35 eV. Within 1.5 eV of the Fermi level it is lowest (0.40) at −0.60 eV."]}, "run_times": {"this_property": ["Our DFT code, r²SCAN single point with density of states (4 atoms, 720 k-points, 4,761-point k-mesh for the density of states): 35 s on 4 vCPUs (AMD EPYC)."]}}